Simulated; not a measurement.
{"formula": "Y6RuBr10", "space_group": "P-1", "property": "relaxed structure and formation energy", "method": {"name": "r²SCAN+rVV10", "program": "dft", "known_error": "On compounds with a large volume per atom in our tests, it missed measured formation enthalpies by 0.06 eV per atom and volumes by 1.7% on average. Its competing phases and elements may have used any of our builds. Put on one zero, their energies agreed within 0.13 meV per atom in nine of ten, but about one magnetic run in fifty ended in another state."}, "notes": ["A learned potential took the relaxation's first steps, and DFT finished it. No distortion of lower symmetry was looked for, except any that an order of spins or orbitals brings, so the crystal may be unstable against one.", "The hull is built from a list of measured and predicted phases of these elements, in the same method. Most of those were relaxed by a learned potential and then loosely by DFT, which in a few left the potential's cell as it was.", "In our tests the cohesive energies of 22 transition metals missed by 0.4 eV per atom on average, and a compound carries its elements' errors in proportion.", "A label such as Y1 counts that element's sites, in the structure's order.", "Our list of phases has no other structure of this formula, so none was compared.", "Its gap is called direct or indirect in the zone of the magnetic cell, which is twice as large as the crystal's primitive cell and folds its bands.", "r²SCAN+rVV10 can choose the wrong magnetic order, or give one to a crystal that really has none."], "caution": "Some of these results are doubtful; see the notes after them.", "values": {"formation_energy_eV_per_atom": -1.787, "energy_above_hull_meV_per_atom": 4, "cohesive_energy_eV_per_atom": 4.59, "band_gap_eV": 0.32, "gap_is_direct": false, "least_direct_gap_eV": 0.34, "density_g_per_cm3": 4.56, "volume_Å3_per_atom": 30.7, "magnetic_order": "antiferromagnetic", "kind_of_order_is_decided_in_this_method": true, "net_moment_μB_per_formula_unit": 0.0, "dimensions_of_bonding": 3, "is_polar": false, "nearest_neighbours_Å": {"Y–Ru": 2.61, "Y–Br": 2.79}, "neighbours": {"Y1, Y2 and Y3": "1 Ru at 2.61 to 2.74 Å and 5 Br at 2.79 to 3.02 Å", "Ru": "6 Y (2 at 2.61, 2 at 2.64 and 2 at 2.74 Å) [octahedron]", "Br1, Br2 and Br3": "3 Y at 2.88 to 3.00 Å", "Br4": "2 Y at 2.79 and 2.83 Å (82° apart)", "Br5": "4 Y (1 at 2.97, 1 at 2.99 and 2 at 3.02 Å)"}, "shortest_distances_of_other_pairs_Å": {"Y–Y": 3.7}, "lowest_mixture_of_other_formulas": [{"formula": "Y4RuBr5", "space_group": "P4_2/nnm", "share_of_atoms": 0.588, "formation_energy_eV_per_atom": -1.606, "structure_is_from": "the Materials Project"}, {"formula": "Y2Br5", "space_group": "P2_1/m", "share_of_atoms": 0.412, "formation_energy_eV_per_atom": -2.055, "structure_is_by_analogy": true}], "energy_above_that_mixture_meV_per_atom": 4}, "structure": {"cell": {"a": 7.266, "b": 9.012, "c": 9.009, "alpha": 108.52, "beta": 97.18, "gamma": 106.27}, "sites": [["Y", "2i", 0.026, 0.6997, 0.9063], ["Y", "2i", 0.1221, 0.043, 0.7516], ["Y", "2i", 0.3772, 0.144, 0.1865], ["Ru", "1a", 0, 0, 0], ["Br", "2i", 0.0899, 0.3716, 0.8202], ["Br", "2i", 0.1977, 0.7297, 0.6376], ["Br", "2i", 0.2658, 0.0871, 0.4651], ["Br", "2i", 0.3671, 0.4677, 0.2792], ["Br", "2i", 0.4505, 0.8168, 0.0886]], "relaxed_in": "r²SCAN+rVV10", "before_relaxation": {"source": "a calculated one from the Open Quantum Materials Database", "space_group": "P-1", "cell": {"a": 7.332, "b": 9.005, "c": 9.213, "alpha": 108.11, "beta": 97.19, "gamma": 105.24}, "sites": [["Y", "2i", 0.0298, 0.7088, 0.9119], ["Y", "2i", 0.1254, 0.0471, 0.7467], ["Y", "2i", 0.3708, 0.1423, 0.1821], ["Ru", "1a", 0, 0, 0], ["Br", "2i", 0.0874, 0.3719, 0.8226], ["Br", "2i", 0.2075, 0.7379, 0.6482], ["Br", "2i", 0.2598, 0.0869, 0.4615], ["Br", "2i", 0.3534, 0.4623, 0.2771], ["Br", "2i", 0.4487, 0.8178, 0.0873]]}}, "notes_on_the_results": {"notes": ["Through its 5 Br, Y1 shares edges with 2 Y, and corners with 6 Y (Y–Br–Y 79 to 175°). Through its 5 Br, Y2 shares edges with 2 Y, and corners with 7 Y (Y–Br–Y 79 to 175°). Through its 5 Br, Y3 shares edges with 3 Y, and corners with 5 Y (Y–Br–Y 80 to 175°). That count leaves out Ru.", "The formation energy is relative to hcp Y (ferromagnetic in r²SCAN+rVV10, unlike the real metal; the moments lower that metal by about 40 meV per Y atom), hcp Ru and solid Br₂.", "In r²SCAN+rVV10, a gap as narrow as this crystal's is often half the real one, or less."]}, "run_times": {"relaxation_and_ground_state": ["The learned potential PET-MAD, first guess at the structure, which DFT may not use (17 atoms): 13 s on 4 vCPUs (AMD EPYC).", "r²SCAN+rVV10 single point, 22 runs: from 5 s (17 atoms, 60 k-points, light settings) to 73 s (34 atoms, 48 k-points, spin-polarised) on 16 vCPUs, summing to 8.5 min.", "r²SCAN+rVV10 relaxation, 4 runs (17 atoms): from 40 s (36 k-points, spin-polarised, 8 steps) to 2.7 min (80 k-points, spin-polarised, 8 steps) on 16 vCPUs, summing to 5.5 min.", "r²SCAN+rVV10 single point with band energies, 3 runs (34 atoms, 48 k-points, spin-polarised): from 93 s (bands at 31 k-points) to 3.9 min (bands at 92 k-points) on 16 vCPUs, summing to 7.2 min.", "Together these used 5.7 vCPU-hours."]}}